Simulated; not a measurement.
{"formula": "Ti3Ni4Ge2Si2", "space_group": "Immm", "property": "plasma frequency and Fermi velocity", "method": {"name": "r²SCAN", "program": "The DFT code and BoltzTraP2 26.3.1", "known_error": "In our tests on 28 metals, its plasma frequencies missed the measured ones by 13% in the median and were mostly too high, most of all in the magnets Fe and FeSn, at 1.7 and 2.6 times the measured."}, "notes": ["BoltzTraP2 interpolated the bands from 14151 irreducible k-points. The sums over the Fermi surface are at 300 K, without spin–orbit coupling. The plasma frequency is Drude's, unscreened. All electrons are taken to have one mean free path λ, which isn't calculated. Correlations that make electrons heavier are left out."], "caution": "Some of these results are doubtful; see the notes after them.", "values": {"plasma_frequency_eV": 1.25, "rms_fermi_velocity_1e5_m_per_s": 2.69, "resistivity_times_mean_free_path_1e-16_ohm_m2": 95.6, "lowest_plasma_frequency_eV": 0.79, "highest_plasma_frequency_eV": 1.47, "resistivity_times_mean_free_path_along_best_axis_1e-16_ohm_m2": 72.1, "resistivity_times_mean_free_path_along_worst_axis_1e-16_ohm_m2": 217}, "structure": {"cell": {"a": 3.73, "b": 6.333, "c": 12.28}, "sites": [["Ti", "2a", 0, 0, 0], ["Ti", "4j", 0.5, 0, 0.3735], ["Ni", "8l", 0, 0.3004, 0.3185], ["Ge", "4h", 0, 0.2003, 0.5], ["Si", "4i", 0, 0, 0.2137]], "relaxed_in": "r²SCAN", "starting_structure": "a calculated one from the Open Quantum Materials Database"}, "ground_state": {"method": "r²SCAN", "program": "dft", "energy_above_hull_meV_per_atom": 12, "magnetic_order": "none"}, "notes_on_the_results": {"notes": ["The plasma frequency is 1.47 eV along a, 1.37 along b and 0.79 along c, with a root mean square of 1.25. On their own k-mesh, these sums have 0.11 states per eV and atom at the Fermi level.", "The resistivity times λ is 72.1 × 10⁻¹⁶ Ω m² along a, 77.4 along b and 217 along c, with a harmonic mean of 95.6.", "In this method it has few carriers, whose number rests on a slight overlap of the bands, so these figures are only rough."]}, "run_times": {"this_property": ["r²SCAN single point with band energies, 25 runs (11 atoms, 432 k-points): from 10 s (bands at 98 k-points) to 38 s (bands at 1,287 k-points) on 16 vCPUs, summing to 11 min.", "BoltzTraP2, band interpolation and Boltzmann transport, 4 runs (11 atoms): from 4 s (5 bands, 98 irreducible k-points) to 21 s (6 bands, 1,737 irreducible k-points) on 4 vCPUs (AMD EPYC), summing to 34 s.", "BoltzTraP2, band interpolation and Boltzmann transport, 2 runs (11 atoms, 6 bands): 72 s (4,847 irreducible k-points) and 20 min (14,151 irreducible k-points) on 32 vCPUs (AMD EPYC).", "Together these used 14 vCPU-hours."]}}